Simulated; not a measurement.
{"formula": "ZnSO4·H2O", "space_group": "C2/c", "property": "Raman spectrum", "method": {"name": "harmonic modes at Γ, from force constants, Born charges and Raman tensors by perturbation theory in r²SCAN, with Placzek's formula for a powder's areas at 532 nm and 300 K, off resonance", "program": "The DFT code, with our own scripts for the modes, their symmetries and their areas", "known_error": "In our tests on 40 insulators, half of 110 measured Raman lines were met within 1.4%, and nine in ten within 7%; the line of largest area was the one that is measured strongest in 8 of 10 crystals (whose spectra we took from memory), and no efficiency was set against a measured one."}, "notes": ["Strongest means of largest area. Widths aren't calculated, and a narrow line may stand taller.", "Only a few kinds of bond are examined in naming a mode's motion, so it may also stretch others.", "The remaining notes are on the crystal's structure and ground state.", "The gap in r²SCAN is typically 20 to 30% too narrow, by our tests."], "caution": "Some of these results are doubtful; see the notes after them.", "structure": {"cell": {"a": 6.822, "b": 7.713, "c": 7.497, "beta": 116.1}, "sites": [["Zn", "4c", 0.25, 0.25, 0], ["H", "8f", 0.0878, 0.0415, 0.7056], ["S", "4e", 0, 0.4103, 0.25], ["O", "4e", 0, 0.8837, 0.25], ["O", "8f", 0.0179, 0.3016, 0.0968], ["O", "8f", 0.1975, 0.4771, 0.8408]], "relaxed_in": "r²SCAN", "starting_structure": "a measured one from the Crystallography Open Database"}, "values": {"lines_allowed_by_symmetry": 24, "strongest_line_cm-1": 3287, "strongest_line_percent_of_area": 25, "strongest_line_efficiency_1e-9_per_cm_per_sr": 70, "total_efficiency_1e-9_per_cm_per_sr": 290, "lines": [{"frequency_cm-1": 60, "symmetry": "Bg", "area_percent_of_strongest": "<1", "kinetic_energy_and_motion": "O 89%; turns SO₄ groups"}, {"frequency_cm-1": 116, "symmetry": "Bg", "area_percent_of_strongest": "<1", "kinetic_energy_and_motion": "O 79%, S 20%; shifts SO₄ groups"}, {"frequency_cm-1": 122, "symmetry": "Ag", "area_percent_of_strongest": "<1", "kinetic_energy_and_motion": "O 76%, S 24%; shifts SO₄ groups"}, {"frequency_cm-1": 182, "symmetry": "Bg", "area_percent_of_strongest": "<1", "kinetic_energy_and_motion": "O 73%, S 20%; shifts SO₄ groups"}, {"frequency_cm-1": 216, "symmetry": "Bg", "area_percent_of_strongest": "<1", "kinetic_energy_and_motion": "O 96%; turns SO₄ groups"}, {"frequency_cm-1": 230, "symmetry": "Ag", "area_percent_of_strongest": 27, "kinetic_energy_and_motion": "O 93%; turns SO₄ groups"}, {"frequency_cm-1": 246, "symmetry": "Bg", "area_percent_of_strongest": 15, "kinetic_energy_and_motion": "O 77%, H 18%; shifts H₂O groups"}, {"frequency_cm-1": 287, "symmetry": "Ag", "area_percent_of_strongest": 23, "kinetic_energy_and_motion": "O 89%; shifts H₂O groups"}, {"frequency_cm-1": 331, "symmetry": "Bg", "area_percent_of_strongest": 2, "kinetic_energy_and_motion": "O 85%; shifts H₂O groups"}, {"frequency_cm-1": 413, "symmetry": "Ag", "area_percent_of_strongest": 10, "kinetic_energy_and_motion": "O 99%; bends SO₄ groups"}, {"frequency_cm-1": 501, "symmetry": "Ag", "area_percent_of_strongest": 19, "kinetic_energy_and_motion": "O 98%; bends SO₄ groups"}, {"frequency_cm-1": 583, "symmetry": "Bg", "area_percent_of_strongest": 11, "kinetic_energy_and_motion": "O 47%, H 39%"}, {"frequency_cm-1": 610, "symmetry": "Bg", "area_percent_of_strongest": 5, "kinetic_energy_and_motion": "O 77%, S 23%; bends SO₄ groups"}, {"frequency_cm-1": 615, "symmetry": "Ag", "area_percent_of_strongest": 9, "kinetic_energy_and_motion": "O 79%, S 21%; bends SO₄ groups"}, {"frequency_cm-1": 689, "symmetry": "Bg", "area_percent_of_strongest": 1, "kinetic_energy_and_motion": "O 50%, H 43%"}, {"frequency_cm-1": 952, "symmetry": "Bg", "area_percent_of_strongest": 2, "kinetic_energy_and_motion": "H 88%; turns H₂O groups"}, {"frequency_cm-1": 980, "symmetry": "Ag", "area_percent_of_strongest": 16, "kinetic_energy_and_motion": "H 88%; turns H₂O groups"}, {"frequency_cm-1": 1002, "symmetry": "Ag", "area_percent_of_strongest": 90, "kinetic_energy_and_motion": "O 83%; stretches S–O"}, {"frequency_cm-1": 1057, "symmetry": "Bg", "area_percent_of_strongest": 13, "kinetic_energy_and_motion": "O 53%, S 45%; stretches S–O antisymmetrically"}, {"frequency_cm-1": 1079, "symmetry": "Ag", "area_percent_of_strongest": 27, "kinetic_energy_and_motion": "O 62%, S 37%; stretches S–O antisymmetrically"}, {"frequency_cm-1": 1192, "symmetry": "Bg", "area_percent_of_strongest": 12, "kinetic_energy_and_motion": "O 54%, S 43%; stretches S–O antisymmetrically"}, {"frequency_cm-1": 1566, "symmetry": "Ag", "area_percent_of_strongest": 7, "kinetic_energy_and_motion": "H 94%; bends H₂O groups"}, {"frequency_cm-1": 3287, "symmetry": "Ag", "area_percent_of_strongest": 100, "kinetic_energy_and_motion": "H 96%; stretches O–H symmetrically"}, {"frequency_cm-1": 3299, "symmetry": "Bg", "area_percent_of_strongest": 17, "kinetic_energy_and_motion": "H 92%; stretches O–H antisymmetrically"}], "optical_modes_by_where_symmetry_allows_them": {"Raman": "11Ag + 13Bg", "infrared": "13Au + 14Bu"}, "mean_electronic_permittivity": 2.67}, "ground_state": {"method": "r²SCAN", "program": "dft", "energy_above_hull_meV_per_atom": 0, "magnetic_order": "none"}, "notes_on_the_results": {"notes": ["The line at 1002 cm⁻¹ is 90% as strong as the strongest, so a small error could make them change places.", "In the vibration at 3287 cm⁻¹, with the largest move of an atom taken as 0.1 Å, the first-order changes of length include +0.10 Å for O–H (0.99 Å long).", "For the three strongest lines, the sites with at least 15% of the kinetic energy are: H (96%) in the Ag line at 3287 cm⁻¹; O3 (65%) and O2 (17%) in the Ag line at 1002 cm⁻¹; O3 (35%), O2 (34%) and O1 (24%) in the Ag line at 230 cm⁻¹. An element's sites are numbered in the structure's order.", "A separate calculation of its harmonic spectrum, by frozen waves, found no imaginary mode at its own wavevectors."]}, "run_times": {"this_property": ["r²SCAN DFPT Γ-point phonons, permittivity and Born charges with their ground state (18 atoms, 63 k-points, further k-points of its own for the field's response): 37 s on 16 vCPUs (Intel Xeon).", "r²SCAN DFPT Raman tensors and χ⁽²⁾ with their ground state (18 atoms, 3×3×3 k-mesh, 75-point k-mesh for the density and further k-points of its own for the field's response): 52 s on 16 vCPUs (Intel Xeon).", "Together these used 24 vCPU-minutes."]}}